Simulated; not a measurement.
{"formula": "FeCuAl2", "space_group": "P4/mmm", "property": "orbital make-up of the electronic states", "method": {"name": "r²SCAN, with Löwdin's projections of the states", "program": "our DFT code", "known_error": "In our tests on 61 crystals, our DFT code and VASP agreed within 0.05 eV on a centre and 1 point on a share nine times in ten, but another choice of orbitals often changes a share by 10 to 60% of itself, and typically moves a centre by 0.1 eV, or by 0.3 for an early metal's d and 0.7 for a metal's p."}, "notes": ["Our DFT code projects the states on free atoms' orbitals, made orthogonal by Löwdin's method, and our own script averages over energy, so counts and shares are approximate.", "A shell's centre is the mean energy of the middle 80% of its filled states, over all its element's atoms, and its marks are the means around their 10% and 90% points. Its count includes its share of the bonds, so a formally empty shell has one too.", "Energies are from the Fermi level, and states are counted down to −12 eV, or −17 for Al 3p. A shell may have gaps between its marks, so its centre is a mean and needn't be a level. Weight in a distant band can pull a mark far out, and the centre too.", "Densities of states are of both spins, and are converged to about 5%, except beside narrow peaks and in dips. Those at the Fermi level are averaged over about 0.1 eV, so beside a steep edge they take in its tail.", "The rest of the states lies in shells that aren't named, such as most elements' outer s, or in no orbital, as between the atoms. Most metals' empty p shells aren't projected on, so their neighbours' counts and shares take in part of that weight.", "The remaining notes are on the crystal's structure and ground state.", "r²SCAN can give a metal moments that are too large, or that the real one lacks, and can choose the wrong order."], "structure": {"cell": {"a": 2.937, "c": 5.739}, "sites": [["Fe", "1a", 0, 0, 0], ["Cu", "1b", 0, 0, 0.5], ["Al", "2h", 0.5, 0.5, 0.2339]], "relaxed_in": "r²SCAN", "starting_structure": "a calculated one from the Alexandria database"}, "values": {"filled_shells": {"Fe 3d": {"electrons_per_atom": 7.1, "centre_eV": -1.76, "lower_mark_eV": -3.9, "upper_mark_eV": -0.6}, "Cu 3d": {"electrons_per_atom": 9.7, "centre_eV": -4.13, "lower_mark_eV": -5.2, "upper_mark_eV": -2.9}, "Al 3p": {"electrons_per_atom": 2.4, "centre_eV": -4.3, "lower_mark_eV": -8.3, "upper_mark_eV": -1.2}}, "states_at_the_fermi_level_per_eV_per_atom": 0.27, "mean_states_per_eV_per_atom_in_ranges_from_the_fermi_level": {"−1.5 to 0 eV": 0.74, "−0.3 to 0 eV": 0.27, "0 to 0.3 eV": 0.28, "0 to 1.5 eV": 0.36}, "shares_at_the_fermi_level_percent": {"Fe 3d": 43, "Al 3p": 29, "Cu 3d": 7, "the rest": 21}, "states_at_the_fermi_level_per_eV_per_atom_of_its_element": {"Fe 3d": 0.46, "Cu 3d": 0.07, "Al 3p": 0.15}}, "ground_state": {"method": "r²SCAN", "program": "our DFT code", "energy_above_hull_meV_per_atom": 0, "magnetic_order": "antiferromagnetic"}, "notes_on_the_results": {"notes": ["Within 1.5 eV of the Fermi level the density of states, per eV and atom and averaged over about 0.1 eV, is highest (1.14) at −0.70 eV. It stays above half of that from −2.93 to −0.48 eV, which reaches beyond those 1.5 eV. Within 1.5 eV of the Fermi level it is lowest (0.22) at +0.90 eV."]}, "run_times": {"this_property": ["Our DFT code, r²SCAN single point with density of states (8 atoms, 486 k-points, 3,072-point k-mesh for the density of states, spin-polarised): 17 s on 16 vCPUs (AMD EPYC)."]}}